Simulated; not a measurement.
{"material": "Zn0.67Mg0.33O with Hf on 4.17% of the cation sites and compensating vacancies on 4.17% of the cation sites, stress-free", "wanted": "its permittivity, stiffness and piezoelectric constants", "series": ["Zn0.67Mg0.33O with 2 X on cation sites and 2 cation vacancies, in a cell of 48 formula units, stress-free: the element X changes", "Zn0.67Mg0.33O with n Hf on cation sites and n cation vacancies, in a cell of 48 formula units, stress-free: the number n changes"], "method": "Plane-wave PAW DFT in our DFT code, at 0 K, in a neutral periodic cell of 48 formula units, Zn28Mg16Hf2O48, with a smooth cutoff centred at 570 eV (510 in HSE06). Structures were searched with the learned potential PET-MAD, and relaxed on the forces of r²SCAN+rVV10. The cations are in one fixed quasi-random arrangement. Vacancies and guest anions are on the lowest sites that a search of the stress-free phase found. The cell's a and c are relaxed, and it keeps its hexagonal shape. Values in r²SCAN, PBEsol, LDA and HSE06 are each relaxed again in that functional, on its own lattice. Gaps are between the last filled and the first empty level on four k-points that include Γ, after a search for lower electronic states. Optical permittivities and Born charges are by perturbation theory, on k-points that our DFT code refines. The ions' harmonic response, the stiffness and the Berry phases are by finite differences on a shifted 2×2×2 k-mesh, and in HSE06 on those four points.", "definitions": "Permittivities are relative and at fixed strain, stiffnesses are at fixed field, and piezoelectric constants are the proper ones. All are those of one domain, with no part from moving walls, hopping defects or a change of phase. Axis 3 is c, from a cation to the anion that it bonds along c, and the tensors are averaged about it. d33f = e33/C33 and e31f = e31 − e33·C13/C33 are a clamped film's, kt² = e33²/(e33² + ε₀·ε33·C33), and the sound speed is the longitudinal one at open circuit. The effective polar frequency is that at which one vibration with all the Born charges' strength would give the ions' part of the permittivity. The shifts are means along axis 3, for a field or a strain along it, and linearity is tested only there. Coordinations are Hoppe's effective ones.", "known_errors": ["Mean errors of r²SCAN+rVV10 against measurements at room temperature, with marks that were set beforehand: undoped wurtzites' stiffness, 5% on 15 values (mark 10%); undoped wurtzites' piezoelectric constants, 17% on 6 values (mark 20%); undoped wurtzites' static permittivity, 8% on 5 values (mark 15%); d33 in wurtzite alloys other than AlScN, 57% on 4 values (mark 30%), which misses; their gain in d33, 37% on 6 changes with doping (mark 50%); wurtzites' optical permittivity, 12% on 11 values (mark 10%) and 37% on 5 changes with doping (mark 50%), which misses.", "For ZnO and its alloys alone, the sizes were off by these amounts: static permittivity +12 to +18% (2 values); constants e +9 to +43% (3 values); constants d +71 to +122% (2 values); stiffness −19 to +14% (5 values); optical permittivity +13 to +20% (7 values).", "Most alloys' measured values are films' or resonators', and laboratories differ by up to about half, so that error may not all be the method's. Strained films, GaN's piezoelectric constants and hosts other than AlN, GaN and ZnO weren't checked against measurements.", "Against denser k-meshes, in three alloys, the semilocal permittivities, stiffnesses and e33 moved by 0.2% at most, and the shears' e by under 2%.", "In 8 polar cells VASP, along our DFT code's patterns of shifts, differed on average by 12.6% in the ions' part of ε33, 1.2% in e33 and 0.3% in C33.", "In 12 nitride alloys, the standard deviation between two or three quasi-random arrangements was 0 to 8% in e33, 1 to 12% in d33f and 0 to 5% in ε33."], "phases": {"wurtzite": {"static_permittivity_33": {"r²SCAN+rVV10": 11.43, "r²SCAN": 11.41, "PBEsol": 12.24, "LDA": 11.41}, "static_permittivity_11": {"r²SCAN+rVV10": 7.21, "r²SCAN": 7.28, "PBEsol": 7.86, "LDA": 7.49}, "optical_permittivity_33": {"r²SCAN+rVV10": 3.68, "r²SCAN": 3.65, "PBEsol": 4.1, "LDA": 4.02}, "optical_permittivity_11": {"r²SCAN+rVV10": 3.58, "r²SCAN": 3.55, "PBEsol": 3.96, "LDA": 3.89}, "e33_C_per_m2": {"r²SCAN+rVV10": 1.9, "r²SCAN": 1.61, "PBEsol": 1.63, "LDA": 1.78}, "e31_C_per_m2": {"r²SCAN+rVV10": -0.5, "r²SCAN": -0.46, "PBEsol": -0.46, "LDA": -0.51}, "e15_C_per_m2": {"r²SCAN+rVV10": -0.37, "r²SCAN": -0.36, "PBEsol": -0.37, "LDA": -0.39}, "d33_pm_per_V": {"r²SCAN+rVV10": 44.9, "r²SCAN": 29.7, "PBEsol": 30.6, "LDA": 36.0}, "d31_pm_per_V": {"r²SCAN+rVV10": -16.4, "r²SCAN": -11.1, "PBEsol": -11.5, "LDA": -13.6}, "d15_pm_per_V": {"r²SCAN+rVV10": -8.3, "r²SCAN": -8.0, "PBEsol": -8.8, "LDA": -8.9}, "d33f_pm_per_V": {"r²SCAN+rVV10": 16.57, "r²SCAN": 12.9, "PBEsol": 13.32, "LDA": 14.1}, "e31f_C_per_m2": {"r²SCAN+rVV10": -2.14, "r²SCAN": -1.68, "PBEsol": -1.68, "LDA": -1.94}, "thickness_coupling_kt2_percent": {"r²SCAN+rVV10": 23.7, "r²SCAN": 17.1, "PBEsol": 16.7, "LDA": 19.9}, "C33_GPa": {"r²SCAN+rVV10": 114, "r²SCAN": 125, "PBEsol": 122, "LDA": 126}, "C11_GPa": {"r²SCAN+rVV10": 186, "r²SCAN": 184, "PBEsol": 175, "LDA": 189}, "C12_GPa": {"r²SCAN+rVV10": 116, "r²SCAN": 111, "PBEsol": 106, "LDA": 117}, "C13_GPa": {"r²SCAN+rVV10": 99, "r²SCAN": 95, "PBEsol": 91, "LDA": 102}, "C44_GPa": {"r²SCAN+rVV10": 45, "r²SCAN": 45, "PBEsol": 42, "LDA": 44}, "sound_speed_along_c_km_per_s": {"r²SCAN+rVV10": 5.51, "r²SCAN": 5.55, "PBEsol": 5.47, "LDA": 5.57}, "gap_eV": {"r²SCAN+rVV10": 2.08, "r²SCAN": 2.09, "PBEsol": 1.51, "LDA": 1.65}, "lattice_constants_A": {"r²SCAN+rVV10": [3.293, 4.978], "r²SCAN": [3.297, 5.02], "PBEsol": [3.295, 5.023], "LDA": [3.256, 4.953]}, "no_value": {"HSE06": "It had 1 of its 24 columns turn over. It ended with a mean buckling of 0.47 Å, 1 column flat, and its atoms 0.07 Å rms sideways from their sites."}, "what_explains_them_in_r²SCAN+rVV10": {"c_over_a": 1.512, "mean_u": 0.4107, "least_and_most_buckling_of_a_column_A": [-0.09, 0.52], "volume_per_cation_site_A3": 23.38, "density_g_per_cm3": 4.95, "by_element": {"Zn": {"coordination": 4.0, "bond_A": 1.97, "bader_charge_e": 1.28, "born_charge_11_33_e": [2.01, 2.06], "shift_against_O_pm_per_MV_per_cm": 0.4, "shift_against_O_pm_per_percent_of_strain": 1.41}, "Mg": {"coordination": 4.0, "bond_A": 1.972, "bader_charge_e": 1.74, "born_charge_11_33_e": [1.89, 2.04], "shift_against_O_pm_per_MV_per_cm": 0.62, "shift_against_O_pm_per_percent_of_strain": 1.81}, "Hf": {"coordination": 4.7, "bond_A": 2.023, "bader_charge_e": 2.61, "born_charge_11_33_e": [3.77, 4.62], "shift_against_O_pm_per_MV_per_cm": 0.49, "shift_against_O_pm_per_percent_of_strain": 1.41}, "O": {"coordination": 3.9, "bond_A": 1.974, "bader_charge_e": -1.43, "born_charge_11_33_e": [-1.96, -2.07]}}, "largest_shear_stress_that_the_held_shape_leaves_GPa": 0.3, "vacancies'_and_guest_anions'_sites": [{"what": "cation vacancy", "bonded_sites": ["O", "O", "O", "O"], "nearest_dopant_A": 3.1, "nearest_vacancy_A": 3.1}, {"what": "cation vacancy", "bonded_sites": ["O", "O", "O", "O"], "nearest_dopant_A": 3.3, "nearest_vacancy_A": 3.1}], "effective_polar_frequency_11_33_per_cm": [442, 319], "ions'_part_of_the_permittivity_33": {"linear": 7.75, "between fields of ±1 MV/cm": 7.76}, "with_the_ions_clamped": {"e33_C_per_m2": -0.35, "C33_GPa": 273}, "ions'_part_of_e33_C_per_m2": {"linear": 2.24, "between strains of ±0.5%": 2.24}}}}, "changes": {"from": "ZnO with Mg on 33.3% of the cation sites, stress-free", "the wurtzite phase's static permittivity along c": {"r²SCAN+rVV10": 3.21, "r²SCAN": 3.09, "PBEsol": 3.22, "LDA": 2.92, "methods_agree_on_the_sign": "yes"}, "the wurtzite phase's e33, in C/m²": {"r²SCAN+rVV10": 0.45, "r²SCAN": 0.22, "PBEsol": 0.25, "LDA": 0.33, "methods_agree_on_the_sign": "yes"}, "the wurtzite phase's d33 with its plane clamped, in pm/V": {"r²SCAN+rVV10": 9.22, "r²SCAN": 5.86, "PBEsol": 6.06, "LDA": 7.08, "methods_agree_on_the_sign": "yes"}, "the wurtzite phase's thickness coupling kt², in %": {"r²SCAN+rVV10": 10.9, "r²SCAN": 5.4, "PBEsol": 5.5, "LDA": 8.0, "methods_agree_on_the_sign": "yes"}, "the wurtzite phase's C33, in GPa": {"r²SCAN+rVV10": -83, "r²SCAN": -72, "PBEsol": -68, "LDA": -80, "methods_agree_on_the_sign": "yes"}}, "r²SCAN+rVV10_structure_of_the_wurtzite_phase": {"cell_A": [[9.879, 0.0, 0.0], [0.0, 11.408, 0.0], [0.0, 0.0, 9.956]], "fractional_positions": {"Zn": "0.9997 0.9991 0.0043; 0.1731 0.2461 0.0014; 0.0023 0.1642 0.2493; 0.0011 0.9950 0.4984; 0.1648 0.2539 0.5024; 0.0084 0.1632 0.7594; 0.1797 0.4152 0.7533; 0.1688 0.9166 0.2567; 0.1689 0.9230 0.7479; 0.3342 0.1677 0.2603; 0.5018 0.4179 0.2531; 0.4996 0.2513 0.5046; 0.3373 0.5031 0.0082; 0.4936 0.7506 0.0035; 0.5014 0.9185 0.2517; 0.4970 0.7502 0.5005; 0.4980 0.9160 0.7550; 0.8323 0.2536 0.0082; 0.6660 0.1674 0.2521; 0.6636 0.9962 0.5068; 0.8334 0.2331 0.4974; 0.6650 0.1663 0.7588; 0.6693 0.4966 0.0094; 0.8290 0.9188 0.2573; 0.6542 0.5091 0.4951; 0.8370 0.7460 0.5196; 0.6606 0.6744 0.7582; 0.8359 0.9193 0.7490", "Mg": "0.1679 0.4118 0.2497; 0.9999 0.4974 0.9637; 0.1595 0.7489 0.9418; 0.1531 0.7451 0.5229; 0.3313 0.0001 0.0043; 0.4991 0.2514 0.0047; 0.3329 0.9971 0.5023; 0.3375 0.1677 0.7494; 0.4994 0.4197 0.7567; 0.3349 0.6710 0.2584; 0.3252 0.4977 0.4980; 0.3364 0.6639 0.7456; 0.6677 0.0008 0.0002; 0.8406 0.4160 0.2843; 0.8318 0.7520 0.9727; 0.6639 0.6697 0.2470", "Hf": "0.0003 0.6694 0.2194; 0.8424 0.4214 0.7070", "O": "0.9992 0.9961 0.2044; 0.1686 0.2451 0.1993; 0.0020 0.1622 0.4492; 0.1738 0.4089 0.4415; 0.0003 0.0029 0.6976; 0.1691 0.2488 0.7038; 0.9985 0.1689 0.9569; 0.1748 0.4138 0.9596; 0.9964 0.4944 0.1962; 0.1743 0.7525 0.1926; 0.9938 0.6911 0.4191; 0.1682 0.9111 0.4557; 0.0088 0.4961 0.7497; 0.1746 0.7557 0.7217; 0.9982 0.6656 0.0008; 0.1656 0.9213 0.9497; 0.3333 0.0016 0.2031; 0.4996 0.2516 0.2018; 0.3351 0.1640 0.4587; 0.4976 0.4173 0.4528; 0.3374 0.0034 0.6990; 0.5045 0.2548 0.7055; 0.3388 0.1647 0.9470; 0.5023 0.4172 0.9536; 0.3347 0.5044 0.2078; 0.4982 0.7515 0.2030; 0.3253 0.6680 0.4576; 0.4990 0.9161 0.4500; 0.3389 0.4991 0.6956; 0.4982 0.7519 0.6988; 0.3341 0.6645 0.9444; 0.4995 0.9175 0.9542; 0.6666 0.0022 0.1979; 0.8348 0.2553 0.2095; 0.6626 0.1630 0.4517; 0.8221 0.4098 0.4895; 0.6648 0.0027 0.7059; 0.8383 0.2446 0.7027; 0.6669 0.1688 0.9566; 0.8235 0.4124 0.9245; 0.6776 0.4987 0.2111; 0.8253 0.7553 0.1864; 0.6676 0.6712 0.4456; 0.8299 0.9152 0.4547; 0.6632 0.5070 0.7017; 0.8251 0.7532 0.7149; 0.6621 0.6635 0.9585; 0.8334 0.9210 0.9490"}}, "run_times": ["one phase's search with PET-MAD, and its r²SCAN+rVV10 relaxations in our DFT code, 2 runs (94 atoms): 400 to 1,046 s each on 8 vCPUs (AMD EPYC, Intel Xeon).", "r²SCAN+rVV10 relaxations and responses to fields and strains, for 1 phase, in our DFT code (94 atoms): 5,156 s on 16 vCPUs (Intel Xeon).", "the phases relaxed again in r²SCAN, in our DFT code, with steps from PET-MAD (94 atoms): 64 s on 8 vCPUs (Intel Xeon).", "r²SCAN relaxations and responses to fields and strains, for 1 phase, in our DFT code (94 atoms): 2,583 s on 16 vCPUs (AMD EPYC).", "the phases relaxed again in PBEsol, in our DFT code, with steps from PET-MAD (94 atoms): 189 s on 8 vCPUs (Intel Xeon).", "PBEsol relaxations and responses to fields and strains, for 1 phase, in our DFT code (94 atoms): 2,984 s on 16 vCPUs (AMD EPYC).", "the phases relaxed again in LDA, in our DFT code, with steps from PET-MAD (94 atoms): 91 s on 8 vCPUs (Intel Xeon).", "LDA relaxations and responses to fields and strains, for 1 phase, in our DFT code (94 atoms): 1,794 s on 16 vCPUs (AMD EPYC).", "HSE06 relaxations and responses to fields and strains, for 1 phase, in our DFT code (94 atoms): 8,437 s on 16 vCPUs (Intel Xeon)."]}